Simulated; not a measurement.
{"formula": "AgPd3F9", "space_group": "C2/c", "property": "magnetic ground state among collinear orders", "method": {"name": "r²SCAN", "program": "dft", "known_error": "On oxides and halides that come out as metals without a U in our tests, it told rightly whether a magnet has a net moment or is an antiferromagnet in 25 of 44, and gave moments to 32 of 38 that have no magnetic order. Its competing phases and elements may have used any of our builds. Put on one zero, their energies agreed within 0.13 meV per atom in nine of ten, but about one magnetic run in fifty ended in another state."}, "notes": ["The moments are spins alone, and a site's is that within a sphere whose radius is about 0.4 of its atom's shortest bond.", "A label such as Pd1 counts that element's sites, in the structure's order.", "The polarisation is averaged over about 0.1 eV.", "Without a U, r²SCAN can turn an insulating oxide or halide with moments into a metal.", "r²SCAN can give a metal moments that are too large, or that the real one lacks, and can choose the wrong order."], "caution": "Some of these results are doubtful; see the notes after them.", "structure": {"cell": {"a": 17.467, "b": 7.689, "c": 6.13, "beta": 102.49}, "sites": [["Ag", "4c", 0.25, 0.25, 0], ["Pd", "4e", 0, 0.4869, 0.25], ["Pd", "8f", 0.1018, 0.1459, 0.5708], ["F", "4a", 0, 0, 0], ["F", "8f", 0.0773, 0.3294, 0.8167], ["F", "8f", 0.0775, 0.2993, 0.298], ["F", "8f", 0.1476, 0.0149, 0.8473], ["F", "8f", 0.2008, 0.2711, 0.6471]], "relaxed_in": "r²SCAN", "starting_structure": "a calculated one from the Alexandria database"}, "values": {"magnetic_order": "ferrimagnetic", "kind_of_order_is_decided_in_this_method": false, "net_moment_μB_per_formula_unit": 0.36, "magnetisation_T": 0.021, "site_moments_μB": {"Ag": [0.03, -0.1], "Pd1": 0.14, "Pd2": [0.74, -0.57], "F2": [0.08, -0.08], "F3": [0.03, -0.03], "F4": [0.06, -0.06]}, "spin_polarisation_at_fermi_level_percent": 47, "list_of_orders": [{"order": "spins opposed in none of the Pd2–Pd2 pairs at 3.76 Å, none at 4.17 Å and half at 5.84 Å", "energy_meV_per_magnetic_atom": -1.7}, {"order": "parallel spins", "energy_meV_per_magnetic_atom": 0}, {"order": "spins opposed in none of the Pd2–Pd2 pairs at 3.76 Å, none at 4.17 Å and all at 5.84 Å", "energy_meV_per_magnetic_atom": 2.0}, {"order": "spins opposed in half of the Pd2–Pd2 pairs at 3.76 Å, none at 4.17 Å and none at 5.84 Å", "energy_meV_per_magnetic_atom": 7.2}, {"order": "the ground state's order (spins opposed in all of the Pd2–Pd2 pairs at 3.76 Å, none at 4.17 Å and none at 5.84 Å)", "energy_meV_per_magnetic_atom": 24}, {"order": "spins opposed in none of the Pd2–Pd2 pairs at 3.76 Å, all at 4.17 Å and all at 5.84 Å", "energy_meV_per_magnetic_atom": 31}]}, "ground_state": {"method": "r²SCAN", "program": "dft", "energy_above_hull_meV_per_atom": 103}, "notes_on_the_results": {"notes": ["By their coarse meshes of k-points, the list's energies can be several meV off.", "The magnetic order is undecided, since the lowest states are too close to rank with confidence. One of them has opposed spins and no net moment, and the values are for another. Spins are opposed in all of the Pd2–Pd2 pairs at 3.80 Å and in none at 4.13 Å. The pairs that F bridges at over 140° are Pd–F–Pd at 4.13 Å (180°), all parallel.", "This is the lowest state found from 16 collinear starts. The list's distances and energies, per magnetic atom, are from rougher runs with fewer k-points, on the structure relaxed from parallel spins. With the two compared states relaxed and with the full k-points, this state lies 13.3 meV per magnetic atom below parallel spins. The order that is lowest in the list ends 12.2 meV per magnetic atom above this one. The list leaves out further states, from +33 up. The atoms that count as magnetic here are 2/3 of the Pd.", "This order would keep the crystal's symmetry, but gains by a distortion that changes it, to which another order led.", "A distortion to a lower symmetry strains the crystal by up to 0.9% and shifts atoms by up to 0.05 Å, which is averaged out in the structure that is given. Before that averaging, half of Pd2 has 6 F at 1.94 to 2.18 Å and half has 6 F at 1.96 to 2.16 Å.", "It isn't a half-metal: the majority spin has a gap of 0.33 eV, but the Fermi level lies 0.22 eV below it."]}}